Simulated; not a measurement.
{"formula": "SrAu2Si2", "space_group": "I4/mmm", "property": "plasma frequency and Fermi velocity", "method": {"name": "r²SCAN", "program": "The DFT code and BoltzTraP2 26.3.1", "known_error": "In our tests on 28 metals, its plasma frequencies missed the measured ones by 13% in the median and were mostly too high, most of all in the magnets Fe and FeSn, at 1.7 and 2.6 times the measured."}, "notes": ["BoltzTraP2 interpolated the bands from 1224 irreducible k-points. The sums over the Fermi surface are at 300 K, without spin–orbit coupling. The plasma frequency is Drude's, unscreened. All electrons are taken to have one mean free path λ, which isn't calculated. Correlations that make electrons heavier are left out.", "The remaining notes are on the crystal's structure and ground state.", "A crystal with this formula and space group has been made, but this one began from another, predicted structure, and needn't have the same arrangement of atoms."], "structure": {"cell": {"a": 4.437, "c": 10.481}, "sites": [["Sr", "2a", 0, 0, 0], ["Au", "4e", 0, 0, 0.3631], ["Si", "4d", 0, 0.5, 0.25]], "relaxed_in": "r²SCAN", "starting_structure": "a calculated one from the Alexandria database"}, "values": {"plasma_frequency_eV": 6.5, "rms_fermi_velocity_1e5_m_per_s": 8.96, "resistivity_times_mean_free_path_1e-16_ohm_m2": 10.9, "lowest_plasma_frequency_eV": 4.55, "highest_plasma_frequency_eV": 7.28, "resistivity_times_mean_free_path_along_best_axis_1e-16_ohm_m2": 8.92, "resistivity_times_mean_free_path_along_worst_axis_1e-16_ohm_m2": 20.1}, "ground_state": {"method": "r²SCAN", "program": "dft", "energy_above_hull_meV_per_atom": 108, "magnetic_order": "none"}, "notes_on_the_results": {"notes": ["The plasma frequency is 7.28 eV in the ab plane and 4.55 along c, with a root mean square of 6.50. On their own k-mesh, these sums have 0.42 states per eV and atom at the Fermi level.", "The resistivity times λ is 8.92 × 10⁻¹⁶ Ω m² in the ab plane and 20.1 along c, with a harmonic mean of 10.9.", "The remaining notes are on the crystal's structure and ground state.", "Another structure of this formula, a measured one (COD 7209413) in space group I4/mmm too but with its atoms arranged differently, lies 100 meV per atom below the crystal."]}, "run_times": {"this_property": ["r²SCAN single point with band energies, 5 runs (5 atoms, 512 k-points): from 10 s (bands at 89 k-points) to 20 s (bands at 320 k-points) on 4 vCPUs (AMD EPYC), summing to 78 s.", "r²SCAN single point with band energies, 2 runs (5 atoms, 512 k-points): 6 s (bands at 444 k-points) and 11 s (bands at 1,224 k-points) on 16 vCPUs (AMD EPYC).", "BoltzTraP2, band interpolation and Boltzmann transport, 4 runs (5 atoms): from 9 s (3 bands, 89 irreducible k-points) to 12 s (4 bands, 1,224 irreducible k-points) on 4 vCPUs (AMD EPYC), summing to 42 s.", "Together these used 13 vCPU-minutes."]}}